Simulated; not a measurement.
{"material": "amorphous SiO₂/largely crystalline HfO₂ with an oxide layer of 75% Ac and 25% Pb", "family": "dipole layers between amorphous silica and largely crystalline hafnia", "design": {"dopant": "Pb", "codopant": "Ac", "share": 75}, "added_cations_1e14_per_cm2": {"Ac": 5.44, "Pb": 1.81}, "method": "Learned potentials made this structure. NEP89 quenched the two films, and PET-MAD relaxed them, and then, with every mass set to 25 u, melted the middle of the stack at 5000 K, held it at 3200 K for 4.5 ps, cooled it to 1400 K in 9 ps and then to 100 K, and relaxed it. r²SCAN at 500 eV (PAW, Γ point, dipole correction) then relaxed it for up to 12 steps, towards 0.12 eV/Å. Atoms tagged 0 stayed where the potentials put them, and those tagged 2 moved as one body. The undoped stacks' and crystalline oxides' values were calculated beforehand in the DFT code, with the same PAW files. A threshold shift is the vacuum step of a blank, which is the same stack with a layer of HfO₂, less this stack's.", "check_against_measurements": "This method missed its check: for six elements, differences between mean shifts were 0.32 V off, where 0.25 was allowed and predicting no change gives 0.44. That supports a large change's direction, and not its size. The other quantities are unchecked. No measured shift was compared for Ac. No measured shift was compared for Pb.", "limits": "There is no silicon channel, gate metal or fixed charge, and the layer was put at the interface by hand. The potentials have no explicit long-range electrostatics. PET-MAD's energies favour large dipoles more than r²SCAN's do, so it probably exaggerates differences between layers. The slab's free faces can set its gap. The melt's height is fixed by an assumed volume for each oxide, which the added thickness mostly repeats.", "note": "This is one small glass. Its step scatters from glass to glass by 0.6 to 1.2 V, depending on the layer, so only the mean of many is a prediction. A state's shares are as the DFT code divides it among the atoms, and another division would give other shares.", "zero_of_the_shifts": "The blank only adds HfO₂ to HfO₂, which should shift nothing, yet its vacuum step lies 0.26 ± 0.05 V from that of the stack with no layer, for an unknown cause. So the zero of these shifts is unsure by about that much, and those from the blank were mostly more negative than the measured ones.", "threshold_shift_of_all_cells_V": {"mean": -0.815, "standard_error": 0.072, "cells": 127, "mean_from_the_stack_with_no_layer": -0.549}, "r2SCAN": {"vacuum_step_hafnia_less_silica_eV": -0.556, "slab_gap_eV": 3.538, "highest_filled_state_shares": {"O": 0.95, "Si": 0.0, "Hf": 0.04, "Ac": 0.01, "Pb": 0.0}, "lowest_empty_state_shares": {"O": 0.41, "Si": 0.02, "Hf": 0.01, "Ac": 0.04, "Pb": 0.53}, "threshold_shift_V": -0.862, "largest_force_left_eV_per_angstrom": 0.11, "dopants": {"Ac": {"effective_coordination_number": 6.31, "oxygen_bond_angstrom": 2.592, "share_of_its_oxygens_on_Si": 0.39, "share_of_its_oxygens_on_Hf": 0.74}, "Pb": {"effective_coordination_number": 4.09, "oxygen_bond_angstrom": 2.479, "share_of_its_oxygens_on_Si": 0.75, "share_of_its_oxygens_on_Hf": 0.38}}, "Si_O_Si_bridges": 40, "oxygens_on_one_Si": 16, "O_O_bonds": 0}, "structure_from_the_learned_potentials": {"cell_angstrom": [10.5, 10.5, 30.0], "elements": "O O O O O O Si O O O O O Si Si O O Si O O Si O O Si Si O O O Si O Si Si O O O O O Si O O O Si O O Si Si Si O Si Si Si Si Si O O Si Si O O O O O Si O O Si O O O O O O O Hf O Hf Hf O Hf Hf Hf O Hf O O O O O O O Hf Hf O Hf Hf O O O O Hf O O O Hf O O O O Hf O O O O O Hf O O O Hf Hf Hf O Hf O O O Hf Hf O O O O O O O O O O Hf Hf O O O Hf O O O Ac O O O Pb O Ac O Ac Pb O O O Ac O Ac Ac", "tags": "1101110100001111010000111111010101100110101000101111100111111001100000012111212122221221212121112122112121121112211121111222212211221222212111221111111111111111111", "positions_angstrom": [[8.461, 4.593, 11.205], [8.624, 6.684, 21.176], [5.738, 10.232, 6.342], [1.228, 5.689, 14.912], [10.327, 8.084, 18.622], [3.841, 3.055, 12.282], [6.43, 6.566, 7.571], [9.609, 9.08, 15.054], [1.25, 0.537, 7.455], [0.655, 1.933, 5.335], [3.642, 8.702, 6.781], [6.142, 5.999, 9.092], [6.524, 2.658, 16.891], [4.731, 6.127, 9.923], [10.052, 1.339, 9.144], [4.542, 1.696, 10.258], [0.728, 7.141, 7.972], [2.114, 1.769, 9.644], [9.621, 7.134, 5.425], [8.644, 1.46, 8.31], [10.139, 5.967, 7.729], [3.02, 0.403, 5.662], [2.046, 5.038, 16.148], [8.333, 2.058, 13.29], [4.859, 10.297, 13.96], [0.033, 4.994, 12.675], [0.532, 9.778, 11.253], [1.407, 4.782, 13.51], [0.461, 9.756, 5.23], [3.61, 9.35, 14.418], [0.999, 1.764, 8.492], [4.235, 4.537, 10.021], [2.16, 6.698, 7.319], [1.091, 7.725, 9.468], [6.26, 3.335, 11.225], [4.944, 6.432, 6.856], [1.363, 0.512, 5.839], [7.844, 2.594, 9.225], [7.114, 8.978, 13.347], [7.773, 0.113, 8.084], [3.423, 0.735, 9.621], [8.379, 9.39, 5.913], [8.34, 6.265, 13.498], [7.14, 9.61, 6.97], [4.124, 10.233, 6.72], [3.674, 7.267, 7.491], [2.225, 7.818, 11.726], [10.28, 2.947, 6.32], [1.602, 8.8, 10.602], [6.482, 10.3, 14.014], [3.358, 6.972, 12.447], [7.797, 3.163, 10.736], [8.612, 2.051, 11.675], [0.056, 8.493, 7.376], [9.87, 8.713, 5.923], [4.655, 3.191, 10.914], [8.346, 3.657, 13.665], [4.644, 6.655, 11.477], [3.562, 9.203, 16.033], [7.079, 10.187, 15.513], [6.885, 1.331, 13.502], [9.252, 5.818, 6.373], [8.962, 2.128, 6.858], [3.795, 7.831, 13.772], [8.906, 4.952, 12.754], [9.746, 4.379, 5.729], [3.961, 7.389, 9.086], [6.796, 8.162, 7.634], [7.65, 5.815, 6.778], [4.055, 0.388, 8.213], [0.745, 3.134, 7.635], [2.891, 9.857, 10.277], [5.184, 6.655, 23.24], [7.422, 5.838, 18.486], [7.021, 9.272, 20.888], [8.063, 7.828, 14.755], [5.183, 2.771, 24.713], [6.965, 5.744, 20.451], [3.433, 4.067, 24.343], [3.39, 0.23, 20.479], [1.684, 2.772, 24.716], [6.934, 9.318, 24.341], [10.434, 0.288, 22.955], [6.933, 2.817, 22.759], [6.524, 2.716, 18.505], [5.186, 8.023, 24.711], [5.183, 10.463, 24.765], [1.662, 4.116, 20.954], [3.431, 2.816, 22.758], [1.619, 4.69, 18.937], [3.433, 9.317, 24.341], [9.066, 9.227, 20.74], [6.931, 4.067, 24.343], [10.098, 3.651, 20.847], [8.458, 9.745, 17.644], [3.061, 3.096, 18.919], [3.433, 0.289, 22.951], [6.553, 4.198, 16.345], [8.681, 6.653, 23.241], [10.437, 8.068, 22.755], [3.593, 0.439, 18.531], [0.14, 2.865, 19.162], [10.434, 9.315, 24.342], [8.835, 1.758, 21.092], [3.434, 5.54, 22.954], [10.395, 5.531, 19.629], [5.607, 4.186, 20.564], [1.683, 6.653, 23.239], [6.868, 0.414, 19.848], [1.796, 1.303, 21.12], [4.209, 7.889, 18.532], [8.684, 8.022, 24.712], [8.683, 10.464, 24.77], [6.861, 2.403, 20.444], [6.88, 8.089, 19.338], [8.146, 4.106, 20.572], [10.434, 2.815, 22.761], [9.074, 0.346, 16.049], [10.408, 7.492, 20.562], [3.655, 3.63, 20.77], [2.224, 10.092, 14.027], [5.184, 1.404, 23.241], [3.434, 8.066, 22.756], [1.683, 5.213, 24.766], [5.183, 5.213, 24.768], [8.356, 7.744, 17.922], [1.683, 1.403, 23.243], [8.685, 2.772, 24.716], [1.256, 3.872, 16.954], [4.886, 1.752, 21.071], [8.68, 5.213, 24.769], [6.932, 5.539, 22.953], [1.709, 6.863, 21.155], [6.937, 8.068, 22.756], [1.683, 8.022, 24.71], [6.936, 0.291, 22.953], [1.684, 10.463, 24.769], [3.547, 7.603, 20.405], [10.432, 4.067, 24.345], [5.2, 1.88, 16.329], [5.293, 6.729, 21.159], [0.456, 0.353, 16.908], [8.685, 1.405, 23.244], [10.431, 5.54, 22.955], [2.072, 9.207, 20.165], [7.991, 2.005, 16.502], [10.406, 0.374, 19.63], [1.603, 3.244, 13.882], [4.837, 9.344, 20.82], [9.497, 1.249, 14.065], [8.863, 4.536, 17.115], [9.274, 6.825, 16.358], [2.696, 1.807, 16.876], [2.715, 5.535, 12.865], [1.066, 8.362, 16.444], [5.021, 3.602, 14.085], [2.127, 6.183, 17.315], [3.554, 4.535, 15.831], [3.42, 5.534, 19.607], [4.99, 5.938, 17.48], [6.793, 7.655, 16.394], [5.599, 9.813, 17.653], [1.087, 1.092, 12.601]]}, "structure_after_r2SCAN": {"cell_angstrom": [10.5, 10.5, 30.0], "elements": "O O O O O O Si O O O O O Si Si O O Si O O Si O O Si Si O O O Si O Si Si O O O O O Si O O O Si O O Si Si Si O Si Si Si Si Si O O Si Si O O O O O Si O O Si O O O O O O O Hf O Hf Hf O Hf Hf Hf O Hf O O O O O O O Hf Hf O Hf Hf O O O O Hf O O O Hf O O O O Hf O O O O O Hf O O O Hf Hf Hf O Hf O O O Hf Hf O O O O O O O O O O Hf Hf O O O Hf O O O Ac O O O Pb O Ac O Ac Pb O O O Ac O Ac Ac", "tags": "1101110100001111010000111111010101100110101000101111100111111001100000012111212122221221212121112122112121121112211121111222212211221222212111221111111111111111111", "positions_angstrom": [[8.5, 4.503, 11.197], [8.885, 6.411, 21.132], [5.738, 10.232, 6.342], [1.409, 5.553, 14.908], [10.519, 7.802, 18.546], [3.881, 2.996, 12.321], [6.43, 6.566, 7.571], [9.769, 8.83, 14.952], [1.25, 0.537, 7.455], [0.655, 1.933, 5.335], [3.642, 8.702, 6.781], [6.142, 5.999, 9.092], [6.74, 2.366, 16.808], [4.739, 6.129, 9.941], [10.055, 1.338, 9.127], [4.557, 1.707, 10.237], [0.728, 7.141, 7.972], [2.129, 1.796, 9.62], [9.621, 7.134, 5.425], [8.644, 1.46, 8.31], [10.139, 5.967, 7.729], [3.02, 0.403, 5.662], [2.259, 4.76, 16.053], [8.488, 1.891, 13.25], [5.036, 10.118, 13.82], [0.011, 5.119, 12.686], [0.472, 9.762, 11.152], [1.409, 4.769, 13.425], [0.461, 9.756, 5.23], [3.714, 9.335, 14.361], [0.999, 1.764, 8.492], [4.269, 4.535, 10.062], [2.16, 6.698, 7.319], [1.109, 7.697, 9.455], [6.29, 3.275, 11.249], [4.944, 6.432, 6.856], [1.363, 0.512, 5.839], [7.832, 2.578, 9.21], [7.276, 8.801, 13.167], [7.773, 0.113, 8.084], [3.436, 0.748, 9.622], [8.379, 9.39, 5.913], [8.202, 6.08, 13.505], [7.14, 9.61, 6.97], [4.124, 10.233, 6.72], [3.674, 7.267, 7.491], [2.245, 7.859, 11.706], [10.28, 2.947, 6.32], [1.583, 8.803, 10.583], [6.652, 10.093, 13.886], [3.343, 6.962, 12.417], [7.82, 3.084, 10.75], [8.661, 1.95, 11.617], [0.056, 8.493, 7.376], [9.87, 8.713, 5.923], [4.676, 3.178, 10.957], [8.5, 3.49, 13.645], [4.66, 6.691, 11.47], [3.674, 9.242, 15.976], [7.255, 9.855, 15.38], [7.047, 1.152, 13.471], [9.252, 5.818, 6.373], [8.962, 2.128, 6.858], [3.736, 7.763, 13.791], [8.91, 4.856, 12.756], [9.746, 4.379, 5.729], [3.961, 7.389, 9.086], [6.796, 8.162, 7.634], [7.65, 5.815, 6.778], [4.055, 0.388, 8.213], [0.745, 3.134, 7.635], [2.878, 9.896, 10.293], [5.44, 6.413, 23.185], [7.71, 5.536, 18.4], [7.26, 8.992, 20.838], [8.12, 7.702, 14.703], [5.44, 2.529, 24.658], [7.229, 5.497, 20.37], [3.69, 3.825, 24.288], [3.6, -0.052, 20.444], [1.94, 2.529, 24.661], [7.192, 9.076, 24.286], [10.69, 0.046, 22.9], [7.19, 2.575, 22.704], [6.75, 2.378, 18.418], [5.443, 7.781, 24.656], [5.44, 10.221, 24.71], [1.916, 3.851, 20.882], [3.688, 2.574, 22.704], [1.846, 4.393, 18.846], [3.69, 9.075, 24.286], [9.303, 8.937, 20.704], [7.188, 3.825, 24.288], [10.349, 3.388, 20.776], [8.619, 9.464, 17.539], [3.321, 2.876, 18.815], [3.69, 0.047, 22.897], [6.756, 3.913, 16.265], [8.938, 6.411, 23.186], [10.694, 7.826, 22.7], [3.819, 0.218, 18.521], [0.388, 2.608, 19.092], [10.691, 9.073, 24.287], [9.098, 1.528, 21.047], [3.692, 5.298, 22.899], [10.66, 5.268, 19.58], [5.853, 3.946, 20.422], [1.94, 6.411, 23.184], [7.186, 0.148, 19.827], [2.047, 1.07, 21.074], [4.409, 7.616, 18.448], [8.941, 7.78, 24.657], [8.94, 10.222, 24.715], [7.104, 2.151, 20.369], [7.127, 7.765, 19.317], [8.387, 3.851, 20.497], [10.691, 2.573, 22.706], [9.277, 0.061, 15.95], [10.663, 7.221, 20.491], [3.894, 3.363, 20.675], [2.418, 10.197, 13.941], [5.442, 1.162, 23.186], [3.692, 7.824, 22.702], [1.94, 4.971, 24.712], [5.44, 4.971, 24.713], [8.547, 7.464, 17.852], [1.94, 1.161, 23.188], [8.942, 2.53, 24.661], [1.463, 3.586, 16.831], [5.148, 1.497, 21.02], [8.937, 4.971, 24.714], [7.189, 5.297, 22.899], [1.954, 6.609, 21.114], [7.194, 7.826, 22.701], [1.94, 7.78, 24.655], [7.193, 0.049, 22.898], [1.941, 10.22, 24.714], [3.791, 7.325, 20.328], [10.689, 3.825, 24.29], [5.412, 1.62, 16.215], [5.545, 6.476, 21.113], [0.611, 0.063, 16.843], [8.942, 1.162, 23.189], [10.688, 5.297, 22.9], [2.299, 8.935, 20.126], [8.188, 1.729, 16.373], [10.565, 0.094, 19.532], [1.512, 3.215, 13.71], [5.088, 9.086, 20.716], [9.655, 1.062, 13.979], [9.076, 4.31, 16.883], [9.436, 6.598, 16.244], [2.882, 1.454, 16.767], [2.668, 5.52, 12.709], [1.233, 8.034, 16.343], [5.302, 3.318, 14.11], [2.382, 5.865, 17.261], [3.756, 4.275, 15.675], [3.643, 5.284, 19.576], [5.192, 5.595, 17.47], [6.93, 7.4, 16.376], [5.792, 9.55, 17.643], [1.247, 1.103, 12.458]]}, "run_times": ["melt and quench of 2 cells with the learned potential PET-MAD, 64 runs (163 atoms): 2,033 to 6,212 s each on 4 vCPUs (AMD EPYC, Intel Xeon).", "r²SCAN relaxation, 128 runs (163 atoms): 341 to 1,994 s each on 16 vCPUs (AMD EPYC, Intel Xeon).", "HSE06 single point, 4 runs (163 atoms): 802 to 1,280 s each on 16 vCPUs (AMD EPYC, Intel Xeon)."]}